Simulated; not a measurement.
{"formula": "W2O2Te3Se4Cl8", "space_group": "Cc", "property": "magnetic ordering temperature, exchange couplings and magnons", "method": {"name": "r²SCAN+U+rVV10 (U = 3 eV on W) fit to collinear orders' energies, with a classical Monte Carlo", "program": "The DFT code and UppASD 6.0.2", "known_error": "On oxides and fluorides with a U it was mostly too low, and came within a quarter of the measured ordering temperature for 7 of 9 in our first test but only 1 of 11 in a second, where it gave 0.1 to 2 times the measured one, and it was far too high for a ferromagnetic iodide."}, "notes": ["These values belong to the calculated collinear order, which may well not be the real one, and another order would have others.", "The couplings are from the energies of collinear orders, with the relaxed crystal held. 10 runs were made, in cells of up to 76 atoms. The k-meshes have 8 to 16 points.", "The Curie–Weiss temperature is much rougher than an ordering temperature, and can have the wrong sign where couplings compete.", "With the same couplings, quantum spins S would have mean-field and Curie–Weiss temperatures (S + 1)/S times as large as these classical ones.", "With a U the couplings and magnons may still be too strong. Classical spins order too low, which can hide that in the temperature.", "An element's sites are numbered as they come in the structure.", "The values leave out spin–orbit coupling.", "The remaining notes are on the crystal's structure and ground state.", "The magnetic orders were compared without spin–orbit coupling, which is strong on W, and can change which is lowest.", "r²SCAN+U+rVV10 can choose the wrong magnetic order, or give one to a crystal that really has none.", "A U can give moments to a compound with one d electron that really has none, as it does the metal SrVO₃, and VO₂, whose ions really pair."], "caution": "Some of these results are doubtful; see the notes after them.", "structure": {"cell": {"a": 12.016, "b": 10.734, "c": 15.437, "beta": 100.83}, "sites": [["W", "4a", 0, 0.0139, 0], ["W", "4a", 0.01, 0.0161, 0.7512], ["O", "4a", 0.0048, 0.0017, 0.1136], ["O", "4a", 0.0062, 0.026, 0.8638], ["Te", "4a", 0.0067, 0.4106, 0.86], ["Te", "4a", 0.061, 0.3582, 0.1643], ["Te", "4a", 0.4472, 0.1402, 0.0549], ["Se", "4a", 0.1411, 0.4582, 0.5839], ["Se", "4a", 0.1447, 0.4343, 0.3232], ["Se", "4a", 0.3647, 0.0609, 0.8964], ["Se", "4a", 0.3678, 0.0416, 0.6369], ["Cl", "4a", 0.1114, 0.1682, 0.4913], ["Cl", "4a", 0.1249, 0.1912, 0.7408], ["Cl", "4a", 0.1632, 0.1475, 0.0171], ["Cl", "4a", 0.173, 0.1084, 0.2623], ["Cl", "4a", 0.3369, 0.3921, 0.9554], ["Cl", "4a", 0.348, 0.3547, 0.2006], ["Cl", "4a", 0.3844, 0.3075, 0.4746], ["Cl", "4a", 0.397, 0.3318, 0.7272]], "relaxed_in": "r²SCAN+U+rVV10 (U = 3 eV on W)", "starting_structure": "a measured one from the Crystallography Open Database"}, "values": {"curie_temperature_K": null}, "ground_state": {"method": "r²SCAN+U+rVV10", "program": "dft", "energy_above_hull_meV_per_atom": 0, "magnetic_order": "ferromagnetic", "kind_of_order_is_decided_in_this_method": false}, "notes_on_the_results": {"notes": ["The fit is too poor for any of the figures below to be given as a value. Such a misfit comes from couplings of more than two spins, from orbitals that are filled differently in different orders, or from longer couplings than could be fitted.", "They are fitted to E = −Σ J e·e over pairs of unit vectors, so a positive J favours parallel spins. There are 5 couplings, out to 8.1 Å, which take in those of longer bonds. Of the couplings, 1 is too small to tell from none, and taken as none. The fit misses the energies by 0.05 meV per spin, where those energies span 0.79 meV per spin. The spins are W1 1.0 and W2 1.0 μB, by the orders' net moments.", "The chief couplings in meV, each with the first atom's number of such neighbours: W1–W2 +0.49 (1 at 3.87 Å), +0.17 (1 at 3.87 Å); W1–W1 −0.09 (2 at 7.72 Å); W2–W2 −0.14 (2 at 7.73 Å).", "All of one atom's couplings add up to: W1 +0.48, W2 +0.37 meV.", "Cooled in UppASD, the model ends in a spiral or canted state, 0.07 meV per spin below this order. That gain is 23.7% of the cooled state's energy. In that state the W1–W2 pairs at 3.87 Å that are parallel in this order have a mean cosine of +0.18, and the W2–W2 pairs at 7.73 Å that are parallel in this order have a mean cosine of −0.81. The gain is under twice what the fit misses its own energies by, so it doesn't show which state is really lower.", "In a classical Monte Carlo (UppASD) it is disordered even at a twenty-fifth of the 2.2 K of mean field, so no ordering temperature or magnons are given. Its couplings of over a twentieth of the strongest join the spins only into chains. The Curie–Weiss temperature is +1.6 K for these classical spins.", "The remaining notes are on the crystal's structure and ground state.", "The magnetic order is undecided, since the lowest states are too close to rank with confidence.", "The gap depends on the order: in r²SCAN+U+rVV10 and on the same k-points, another state, with opposed spins and no net moment, has a gap that is 0.07 eV wider.", "The ground state's band edges weren't searched for again with spin–orbit coupling, so its gap with that may be too wide.", "The gap in r²SCAN+U+rVV10 may be too narrow, but a U on Mo or W can also open a gap in a crystal that is really a metal."]}, "run_times": {"this_property": ["r²SCAN+U+rVV10 single point, 10 runs (spin-polarised): from 26 s (38 atoms, 16 k-points) to 70 s (76 atoms, 8 k-points) on 16 vCPUs (AMD EPYC), summing to 6.5 min.", "UppASD, classical Heisenberg Monte Carlo temperature scan with the model's ground state (4 spins and 8 couplings per cell, supercells of some thousands of spins): 27 s on 16 vCPUs (AMD EPYC).", "Together these used 1.8 vCPU-hours."]}}